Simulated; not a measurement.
{"material": "ErAs on 6H-SiC(000-1)", "family": "contacts to silicon carbide", "design": {"semiconductor": "6H-SiC", "face": "(000-1)", "contact": "ErAs"}, "name": "ErAs on 6H-SiC(000-1)", "semiconductor": "6H-SiC", "semiconductor_face": "(000-1)", "contact": "ErAs", "contact_structure": "rock salt", "contact_space_group": "Fm-3m", "spin": "none, so any magnetic order is left out", "terminating_element": null, "segregated_element": null, "method": "Periodic cells of alternating semiconductor and contact, each with two interfaces and its own orientation of the contact, which takes the strain. The learned potential PET-MAD chose each cell's endings and arrangement. Our DFT code then relaxed all but the semiconductor's middle in r²SCAN (PAW, 480 eV). A barrier joins r²SCAN's Fermi level to the bulk's HSE06 band edges through the electrostatic potential in that middle, with spin–orbit coupling in the valence edge. It is the named face's, and the interface energy is the mean of that face's and the opposite one's. The interface energy is against the bulk semiconductor and the strained contact, whose strain energy is the learned potential's, at the chemical potentials given, which are in the middle of any range that is left free, and against the pure element for any added atoms. That with no reservoir has each cell at the potentials that favour it least, of those that the two crystals allow. A relaxation has settled once its forces are under 0.12 eV/Å and the next step promises under 0.03 eV, or once they are under 0.35 eV/Å and two steps have gained under 0.03 eV.", "check_against_measurements": {"summary": "This method failed its comparison with measurements on such contacts. Against 8 published barriers of cleanly laid or reacted contacts on bare 6H-SiC, it was 0.39 eV off (root mean square), and 0.18 eV too high on average. Seven more, on oxygen-covered 3C-SiC, were 0.71 eV too low. Over all 15, the difference between two contacts was 0.51 eV off, which is worse than the 0.41 eV of predicting none, and had the right sign in only 12 of 23 pairs that differ by 0.2 eV or more. Most compounds, and interface energies, are unchecked. The calculated gaps are 0.11 to 0.14 eV under the measured ones in Hara's thesis (Kyoto University). So these values are this method's, and aren't known to be a real contact's.", "properties": {}}, "known_limit": "Where our DFT code holds a lanthanide's 4f shell in the core, it uses pslibrary's PAW files with an added f projector. That projector was set by agreement with VASP, so a repeat in VASP isn't wholly independent.", "notes": ["with one cell, the barrier is that of the arrangement found, and another search could give a different one", "on this polar face the barrier is rough, as the potential's slope in the semiconductor's middle is followed in a straight line to the face", "arsenic's chemical potential is against its layers as r²SCAN relaxed them, which lie much further apart than in grey arsenic", "the 4f electrons of Er are held in the core, as for a trivalent atom", "every interface is clean and at 0 K; the search lets the outer 3 to 4 Å of each crystal mix, which for a reactive metal can take up most or all of the contact, as that may be only 11 Å thick", "the search is short and can miss the lowest arrangement, and the barriers have no image lowering or band bending", "the k-mesh is shifted to leave out the zone's centre, so states at a band's very edge aren't sampled; a negative barrier means that the Fermi level lies in the band, and its size is rough", "VASP supplied the band edges' small steps from the k-mesh to the true extrema, and the spin–orbit shift", "the learned potential was given Y in place of Er", "the search could add or remove outer atoms, so the element that meets the contact needn't be the one that usually ends this face"], "caution": "Some of these results are doubtful; see the notes after them.", "electron_barrier_eV": 2.67, "hole_barrier_eV": 0.24, "hse06_band_gap_eV": 2.91, "interface_energy_J_per_m2": 2.52, "interface_energy_with_no_reservoir_J_per_m2": 3.62, "values_are": "means over the cells", "cells_without_a_result": 0, "barrier_standard_error_eV": 0.27, "barrier_standard_error_is": "from the 0.27 eV by which such a contact's cells usually scatter", "chemical_potentials_against_the_elements_eV": {"Si": -0.36, "C": -0.36, "Er": -1.8, "As": -1.8}, "cells": [{"contact_face": "(111)", "contact_strains_percent": [0.2, 0.2], "area_angstrom2": 57.4, "formula": "C58As16Er20Si56", "electron_barrier_eV": 2.67, "hole_barrier_eV": 0.24, "interface_energy_J_per_m2": 2.52, "rough_electron_barrier_at_the_opposite_face_eV": 1.02, "depth_of_the_deepest_atom_whose_bonding_differs_from_the_bulks_angstrom": 5.1, "k_mesh": [4, 4, 1], "largest_force_eV_per_angstrom": 0.091, "relaxation_settled": true, "thickest_mixed_layer_angstrom": 0.0, "contact_atoms": 36, "contact_atoms_over_3.6_angstrom_from_the_semiconductors": 27, "structure_from_the_learned_potential": {"lattice_angstrom": [[6.153, 5.329, 0.0], [-7.692, 2.664, 0.0], [2.678, -0.263, 36.856]], "species": ["As", "As", "As", "As", "Er", "Er", "Er", "Er", "C", "C", "Si", "Si", "C", "Si", "C", "C", "C", "Si", "C", "Si", "C", "Si", "Si", "C", "Si", "Si", "Si", "Si", "Si", "Si", "Si", "C", "C", "C", "C", "C", "C", "C", "Si", "Si", "Si", "Si", "Si", "Si", "Si", "C", "C", "C", "C", "C", "C", "C", "Si", "Si", "Si", "Si", "Si", "Si", "Si", "C", "C", "C", "C", "C", "C", "C", "Si", "Si", "Si", "Si", "Si", "Si", "Si", "C", "C", "C", "C", "C", "C", "C", "Si", "Si", "Si", "Si", "Si", "Si", "Si", "C", "C", "C", "C", "C", "C", "C", "Si", "Si", "Si", "Si", "Si", "Si", "Si", "C", "C", "C", "C", "C", "C", "C", "Si", "Si", "Si", "Si", "Si", "Si", "Si", "C", "C", "C", "C", "C", "C", "C", "Er", "Er", "Er", "Er", "As", "As", "As", "As", "Er", "Er", "Er", "Er", "As", "As", "As", "As", "Er", "Er", "Er", "Er", "As", "As", "As", "As", "Er", "Er", "Er", "Er"], "cartesian_positions_angstrom": [[1.211, 5.999, -12.831], [-5.829, 4.612, -12.626], [-2.003, 3.473, -12.593], [-2.541, 7.44, -12.485], [0.397, 3.815, -11.104], [-2.744, 1.193, -10.924], [-3.794, 5.468, -10.906], [-6.103, 2.2, -10.82], [2.316, 4.492, -9.851], [1.377, 5.616, -9.709], [-3.501, 3.325, -8.63], [2.734, 3.594, -8.218], [-3.386, 5.208, -8.556], [1.233, 6.036, -7.905], [-1.781, 2.416, -8.735], [1.293, 2.573, -7.356], [-4.809, 2.546, -7.403], [-0.536, 3.243, -7.485], [-0.355, 5.156, -7.206], [-6.394, 3.431, -8.024], [-0.26, -0.119, -7.279], [-2.106, 5.925, -7.412], [-1.783, 0.818, -7.808], [2.864, 5.249, -7.231], [-4.631, 2.658, -5.461], [-3.022, 5.376, -5.323], [-1.482, 2.677, -5.338], [-0.043, 5.309, -5.307], [-0.034, -0.004, -5.346], [1.529, 2.641, -5.406], [3.028, 5.302, -5.35], [-6.16, 3.543, -4.772], [3.07, 3.53, -4.749], [-3.076, 3.553, -4.803], [-1.511, 6.248, -4.645], [-1.569, 0.88, -4.734], [0.042, 3.552, -4.671], [1.514, 6.224, -4.75], [-6.153, 3.553, -2.831], [3.077, 3.553, -2.831], [-3.077, 3.553, -2.831], [-1.538, 6.217, -2.831], [-1.538, 0.888, -2.831], [0.0, 3.553, -2.831], [1.538, 6.217, -2.831], [0.0, 1.776, -2.204], [1.538, 4.441, -2.204], [-4.615, 4.441, -2.204], [4.615, 4.441, -2.204], [-3.077, 1.776, -2.204], [-1.538, 4.441, -2.204], [0.0, 7.105, -2.204], [0.0, 1.776, -0.317], [1.538, 4.441, -0.317], [-4.615, 4.441, -0.317], [4.615, 4.441, -0.317], [-3.077, 1.776, -0.317], [-1.538, 4.441, -0.317], [0.0, 7.105, -0.317], [-4.615, 2.664, 0.307], [-3.077, 5.329, 0.307], [-1.538, 2.664, 0.307], [0.0, 5.329, 0.307], [0.0, 0.0, 0.307], [1.538, 2.664, 0.307], [3.077, 5.329, 0.307], [-4.615, 2.664, 2.2], [-3.077, 5.329, 2.2], [-1.538, 2.664, 2.2], [0.0, 5.329, 2.2], [0.0, 0.0, 2.2], [1.538, 2.664, 2.2], [3.077, 5.329, 2.2], [0.0, 1.776, 2.831], [1.538, 4.441, 2.831], [-4.615, 4.441, 2.831], [4.615, 4.441, 2.831], [-3.077, 1.776, 2.831], [-1.538, 4.441, 2.831], [0.0, 7.105, 2.831], [0.001, 1.773, 4.724], [1.541, 4.439, 4.726], [-4.617, 4.441, 4.726], [4.614, 4.436, 4.725], [-3.078, 1.774, 4.724], [-1.537, 4.44, 4.724], [0.0, 7.103, 4.733], [-6.153, 3.555, 5.351], [3.077, 3.55, 5.354], [-3.076, 3.554, 5.341], [-1.543, 6.212, 5.351], [-1.542, 0.885, 5.341], [0.003, 3.548, 5.341], [1.542, 6.212, 5.351], [-1.538, 0.874, 7.236], [0.009, 3.554, 7.236], [-3.086, 3.554, 7.236], [3.077, 3.549, 7.258], [-6.15, 3.559, 7.256], [-1.549, 6.212, 7.256], [1.544, 6.206, 7.256], [-1.539, 2.66, 7.824], [-0.005, 5.32, 7.835], [-0.002, 0.002, 7.835], [-4.61, 2.66, 7.836], [3.091, 5.314, 7.882], [1.541, 2.679, 7.882], [-3.094, 5.318, 7.883], [-1.539, 2.66, 9.704], [0.027, 0.028, 9.749], [-0.041, 5.332, 9.749], [-4.601, 2.622, 9.75], [1.507, 2.689, 9.816], [3.114, 5.339, 9.817], [-3.084, 5.284, 9.818], [1.529, 6.2, 10.314], [-6.137, 3.549, 10.315], [-1.546, 6.227, 10.316], [-1.497, 0.899, 10.433], [-3.084, 3.505, 10.433], [-0.034, 3.577, 10.434], [3.077, 3.549, 10.565], [-2.506, 6.896, 12.32], [-5.096, 4.059, 12.326], [1.434, 5.055, 12.328], [-1.54, 2.673, 12.403], [-0.004, 7.11, 13.944], [-2.974, 4.532, 14.094], [3.715, 5.828, 14.093], [0.787, 2.982, 14.098], [3.076, 3.56, 15.77], [-0.723, 4.906, 15.748], [-0.016, 0.842, 15.744], [-3.885, 2.262, 15.744], [-2.309, 6.653, 17.452], [1.546, 5.348, 17.451], [-5.406, 4.006, 17.441], [-1.542, 2.67, 17.424], [0.768, 3.113, 19.13], [-3.088, 4.439, 19.133], [3.842, 5.786, 19.14], [-0.002, 7.117, 19.135], [3.074, 3.557, 20.842], [-0.768, 4.888, 20.817], [-0.002, 0.89, 20.834], [-3.87, 2.241, 20.834], [-1.542, 2.68, 22.504], [-5.424, 4.013, 22.54], [1.512, 5.351, 22.532], [-2.277, 6.637, 22.495]]}, "structure_relaxed_in_r2scan": {"lattice_angstrom": [[6.153, 5.329, 0.0], [-7.692, 2.664, 0.0], [2.649, -0.341, 36.567]], "species": ["As", "As", "As", "As", "Er", "Er", "Er", "Er", "C", "C", "Si", "Si", "C", "Si", "C", "C", "C", "Si", "C", "Si", "C", "Si", "Si", "C", "Si", "Si", "Si", "Si", "Si", "Si", "Si", "C", "C", "C", "C", "C", "C", "C", "Si", "Si", "Si", "Si", "Si", "Si", "Si", "C", "C", "C", "C", "C", "C", "C", "Si", "Si", "Si", "Si", "Si", "Si", "Si", "C", "C", "C", "C", "C", "C", "C", "Si", "Si", "Si", "Si", "Si", "Si", "Si", "C", "C", "C", "C", "C", "C", "C", "Si", "Si", "Si", "Si", "Si", "Si", "Si", "C", "C", "C", "C", "C", "C", "C", "Si", "Si", "Si", "Si", "Si", "Si", "Si", "C", "C", "C", "C", "C", "C", "C", "Si", "Si", "Si", "Si", "Si", "Si", "Si", "C", "C", "C", "C", "C", "C", "C", "Er", "Er", "Er", "Er", "As", "As", "As", "As", "Er", "Er", "Er", "Er", "As", "As", "As", "As", "Er", "Er", "Er", "Er", "As", "As", "As", "As", "Er", "Er", "Er", "Er"], "cartesian_positions_angstrom": [[1.257, 6.098, -12.817], [-5.799, 4.686, -12.55], [-1.981, 3.54, -12.485], [-2.489, 7.513, -12.372], [0.467, 3.975, -11.148], [-2.717, 1.24, -10.955], [-3.795, 5.57, -10.872], [-6.08, 2.293, -10.845], [2.346, 4.548, -9.868], [1.418, 5.686, -9.693], [-3.509, 3.277, -8.584], [2.71, 3.566, -8.21], [-3.422, 5.154, -8.56], [1.232, 6.027, -7.877], [-1.819, 2.363, -8.677], [1.283, 2.552, -7.373], [-4.797, 2.52, -7.358], [-0.535, 3.208, -7.469], [-0.359, 5.126, -7.228], [-6.362, 3.398, -8.055], [-0.261, -0.151, -7.316], [-2.111, 5.892, -7.425], [-1.798, 0.732, -7.856], [2.855, 5.208, -7.222], [-4.628, 2.648, -5.444], [-3.029, 5.37, -5.318], [-1.478, 2.684, -5.33], [-0.045, 5.3, -5.31], [-0.038, -0.013, -5.364], [1.525, 2.635, -5.407], [3.026, 5.29, -5.348], [-6.167, 3.537, -4.776], [3.064, 3.524, -4.748], [-3.077, 3.55, -4.795], [-1.514, 6.244, -4.654], [-1.569, 0.876, -4.747], [0.042, 3.551, -4.665], [1.514, 6.214, -4.749], [-6.153, 3.553, -2.831], [3.077, 3.553, -2.831], [-3.077, 3.553, -2.831], [-1.538, 6.217, -2.831], [-1.538, 0.888, -2.831], [0.0, 3.553, -2.831], [1.538, 6.217, -2.831], [0.0, 1.776, -2.204], [1.538, 4.441, -2.204], [-4.615, 4.441, -2.204], [4.615, 4.441, -2.204], [-3.077, 1.776, -2.204], [-1.538, 4.441, -2.204], [0.0, 7.105, -2.204], [0.0, 1.776, -0.317], [1.538, 4.441, -0.317], [-4.615, 4.441, -0.317], [4.615, 4.441, -0.317], [-3.077, 1.776, -0.317], [-1.538, 4.441, -0.317], [0.0, 7.105, -0.317], [-4.615, 2.664, 0.307], [-3.077, 5.329, 0.307], [-1.538, 2.664, 0.307], [0.0, 5.329, 0.307], [0.0, 0.0, 0.307], [1.538, 2.664, 0.307], [3.077, 5.329, 0.307], [-4.615, 2.664, 2.2], [-3.077, 5.329, 2.2], [-1.538, 2.664, 2.2], [0.0, 5.329, 2.2], [0.0, 0.0, 2.2], [1.538, 2.664, 2.2], [3.077, 5.329, 2.2], [0.0, 1.776, 2.831], [1.538, 4.441, 2.831], [-4.615, 4.441, 2.831], [4.615, 4.441, 2.831], [-3.077, 1.776, 2.831], [-1.538, 4.441, 2.831], [0.0, 7.105, 2.831], [-0.0, 1.774, 4.728], [1.54, 4.44, 4.729], [-4.616, 4.442, 4.729], [4.613, 4.438, 4.729], [-3.079, 1.776, 4.728], [-1.537, 4.441, 4.728], [-0.0, 7.104, 4.737], [-6.153, 3.557, 5.353], [3.076, 3.552, 5.356], [-3.076, 3.556, 5.346], [-1.544, 6.214, 5.353], [-1.543, 0.887, 5.345], [0.002, 3.549, 5.346], [1.542, 6.213, 5.354], [-1.538, 0.877, 7.241], [0.007, 3.556, 7.242], [-3.086, 3.556, 7.242], [3.076, 3.55, 7.262], [-6.15, 3.561, 7.259], [-1.551, 6.214, 7.259], [1.544, 6.207, 7.26], [-1.539, 2.663, 7.841], [-0.005, 5.322, 7.842], [-0.004, 0.005, 7.842], [-4.61, 2.661, 7.843], [3.092, 5.315, 7.889], [1.54, 2.682, 7.89], [-3.097, 5.32, 7.89], [-1.54, 2.662, 9.714], [0.029, 0.03, 9.747], [-0.046, 5.335, 9.749], [-4.604, 2.622, 9.75], [1.502, 2.683, 9.822], [3.114, 5.343, 9.822], [-3.081, 5.286, 9.823], [1.53, 6.204, 10.318], [-6.143, 3.548, 10.324], [-1.545, 6.226, 10.321], [-1.497, 0.9, 10.46], [-3.088, 3.508, 10.462], [-0.034, 3.579, 10.461], [3.074, 3.55, 10.6], [-2.536, 6.947, 12.248], [-5.017, 4.067, 12.244], [1.416, 4.976, 12.241], [-1.539, 2.668, 12.366], [0.007, 7.112, 13.878], [-2.963, 4.536, 14.06], [3.72, 5.824, 14.061], [0.787, 2.986, 14.07], [3.08, 3.56, 15.685], [-0.702, 4.914, 15.649], [-0.012, 0.824, 15.646], [-3.888, 2.275, 15.645], [-2.305, 6.659, 17.364], [1.55, 5.348, 17.358], [-5.399, 4.004, 17.348], [-1.537, 2.673, 17.337], [0.77, 3.113, 18.98], [-3.087, 4.434, 18.983], [3.845, 5.791, 18.99], [0.005, 7.122, 18.99], [3.074, 3.555, 20.688], [-0.762, 4.892, 20.655], [0.009, 0.89, 20.681], [-3.87, 2.243, 20.68], [-1.54, 2.7, 22.289], [-5.42, 4.01, 22.346], [1.507, 5.341, 22.321], [-2.277, 6.633, 22.265]]}}], "notes_on_the_results": {"notes": ["at hole barriers under 0.48 eV the Fermi level is inside r²SCAN's own valence band, whose holes may hold the barrier up", "the search could add or remove atoms at the chemical potentials given, as if from a reservoir, and the interface energy includes what that gained; had the two crystals been their only source, with pure elements left over, the same cells would give 3.62 J/m², or less if those elements reacted in turn"]}, "run_times": ["structure search with the learned potential PET-MAD (150 atoms): 785 s on 16 vCPUs (AMD EPYC).", "r²SCAN relaxation in our DFT code (150 atoms): 135 s on 16 vCPUs (AMD EPYC).", "r²SCAN single point in our DFT code (150 atoms): 720 s on 16 vCPUs (Intel Xeon)."]}